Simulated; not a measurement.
{"formula": "CsMg2Zn2P3", "space_group": "Pmmm", "property": "band gap under pressure", "method": {"name": "r²SCAN, from cells of slightly less and more volume with the shape and atoms relaxed, at 0 K", "program": "dft", "known_error": "In our tests of r²SCAN on nine mostly stiff crystals without moments, the gap's dE/d ln V was on average 1.0 eV from the measured one and its dE/dP 7 meV per GPa, though a soft crystal's error per GPa can be many times that."}, "notes": ["The remaining notes are on the crystal's structure and ground state.", "The gap in r²SCAN is typically 20 to 30% too narrow, by our tests."], "caution": "Some of these results are doubtful; see the notes after them.", "structure": {"cell": {"a": 4.092, "b": 4.32, "c": 10.518}, "sites": [["Cs", "1a", 0, 0, 0], ["Mg", "2s", 0.5, 0, 0.3483], ["Zn", "2r", 0, 0.5, 0.345], ["P", "1c", 0, 0, 0.5], ["P", "2t", 0.5, 0.5, 0.2266]], "relaxed_in": "r²SCAN", "starting_structure": "a calculated one from the Open Quantum Materials Database"}, "values": {"gap_slope_with_pressure_meV_per_GPa": 3.6, "gap_slope_with_log_volume_eV": -0.13, "least_direct_gap_slope_with_log_volume_eV": -0.13, "hydrostatic_bulk_modulus_GPa": 35.8}, "ground_state": {"method": "r²SCAN", "program": "dft", "energy_above_hull_meV_per_atom": 0, "band_gap_eV": 1.44, "magnetic_order": "none"}, "notes_on_the_results": {"notes": ["With 2% less and more volume (steps of 0.02 in ln V), and the shape and atoms relaxed, the pressure changes by +0.75 and −0.68 GPa, which is a bulk modulus of 35.8 GPa. Each 1% of volume changes a by 0.20%, b by 0.28% and c by 0.52%.", "The r²SCAN gap changes by 0 meV when squeezed and by −6 meV when stretched, so dE/d ln V is −0.13 eV and dE/dP is 3.6 meV per GPa. The two sides differ, so that slope is rough.", "The gap stays direct, so the least direct gap has nearly the same slope.", "A slope of under 1 eV in the volume is within the method's error, so even its sign is unsure."]}, "run_times": {"this_property": ["r²SCAN relaxation in a fixed cell, 6 runs (8 atoms, 210 k-points): from 5 s (1 step) to 41 s (4 steps) on 16 vCPUs (Intel Xeon), summing to 86 s.", "r²SCAN single point with band energies, 3 runs (8 atoms, 60 k-points, bands at 48 k-points): 11 s each on 4 vCPUs (Intel Xeon), summing to 33 s.", "Together these used 25 vCPU-minutes."]}}